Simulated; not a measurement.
{"formula": "Ag2MgSiS4", "space_group": "I-4", "property": "point defect", "of": {"defect": "Mg on Si's site"}, "method": {"name": "r²SCAN supercell at one k-point, searched from several starting structures in PBEsol, corrected for its size, and set against HSE06's band edges", "program": "VASP 6.6.1, with our DFT code for the band edges and the permittivity, and pydefect 0.10.1 for the correction"}, "notes": ["Charges from +4 to −2 were calculated, in a supercell of 48 atoms whose images lie 10.5 Å apart. There, at one mean-value k-point, away from Γ, VASP relaxed 25 defect structures with PBEsol, and then, with r²SCAN, the best at each charge that the defect held. A relaxation stops, often at its first step in the second functional, once it is predicted to gain under 4 meV more in the first or 8 meV in the second, and that gain is counted. One that runs out of steps may have up to 50 meV left. The size correction (after Kumagai and Oba) uses a static permittivity of 7.3 to 7.9 by axis.", "The remaining notes are on the crystal's structure and ground state.", "r²SCAN puts Cu's and Ag's filled d levels too high, so such a compound's gap is typically 0.6 to 1.1 eV too narrow, and can close."], "caution": "Some of these results are doubtful; see the notes after them.", "values": {"host_band_gap_eV": 2.93, "stable_charges": [0, -1, -2], "transition_levels": [{"charges": "0/-1", "above_valence_band_eV": 0.89, "below_conduction_band_eV": 2.04}, {"charges": "-1/-2", "above_valence_band_eV": 1.39, "below_conduction_band_eV": 1.54}], "formation_energy_with_fermi_level_at_valence_band_top_eV": {"+2": 3.04, "+1": 2.64, "0": 2.3, "-1": 3.19, "-2": 4.59}, "formation_energy_with_fermi_level_in_mid_gap_eV": 1.66, "growth_for_these_energies": {"favours_the_defect": "most", "chemical_potentials_from_elements_at_0_K_eV": {"Mg": -3.49, "Si": -2.32}, "in_equilibrium_with": ["the phases into which the crystal would decompose, in its place", "elemental S", "solid Ag₁₀Si₃S₁₁ from the Materials Project", "solid Ag₈SiS₆ from the Materials Project", "solid Mg₂SiS₄ from the Materials Project"]}, "opposite_growth": {"chemical_potentials_from_elements_at_0_K_eV": {"Mg": -2.96, "Si": -1.27}, "in_equilibrium_with": ["the phases into which the crystal would decompose, in its place", "elemental Ag", "solid Ag₁₀Si₃S₁₁ from the Materials Project", "solid Ag₈SiS₆ from the Materials Project", "solid Mg₂SiS₄ from the Materials Project"], "adds_to_formation_energy_eV": 0.53}, "unpaired_electrons": {"0": 2, "-1": 1, "-2": 0}}, "structure": {"cell": {"a": 5.714, "c": 10.617}, "sites": [["Ag", "2a", 0, 0, 0], ["Ag", "2c", 0, 0.5, 0.25], ["Mg", "2b", 0, 0, 0.5], ["Si", "2d", 0, 0.5, 0.75], ["S", "8g", 0.2088, 0.276, 0.6348]], "relaxed_in": "r²SCAN", "starting_structure": "a calculated one from the Alexandria database"}, "ground_state": {"method": "r²SCAN", "program": "our DFT code", "energy_above_hull_meV_per_atom": 6, "magnetic_order": "none"}, "notes_on_the_results": {"notes": ["Aligned by the mean electrostatic potential, HSE06's valence-band top lies 0.53 eV below r²SCAN's, and its conduction-band bottom 0.16 eV above r²SCAN's, whose gap is 2.24 eV with the supercell's settings. Unless it is said below, a deep level stays put while those edges move, so its depth changes by that edge's shift.", "No positive state was found to be stable in the gap (though the crossing (+1/0) lies only 0.33 eV inside the valence band).", "At a charge of −2, it has 4 S at 2.39 Å, where Si had 4 S at 2.14 Å. At a charge of −1, with one unpaired electron, it has 4 S at 2.39 Å, where Si had 4 S at 2.14 Å. At a charge of 0, with two unpaired electrons, it has 4 S at 2.39 to 2.42 Å, where Si had 4 S at 2.14 Å.", "These energies put the crystal 6 meV per atom above its competing phases of other formulas, which is within the functional's error, so it is taken as level with them, which narrows the chemical potentials' range or fixes them.", "The following capture's numbers are only for information, and aren't settled, since its level may in truth be shallow. At a charge of −1 the defect can capture an electron from the conduction-band bottom, which frees 1.54 eV. The atoms then move, by 1.5 amu^½ Å in mass-weighted distance, and give 0.13 eV to phonons, so the emission peaks at 1.41 eV. Of that relaxation, 0.09 eV is the correction for the cell's size, mostly for the ions' polarisation beyond it. The motion and its forces are only those within the cell. They relax too little within the cell for the phonons' energy to be told from noise, but by a classical estimate the band is 0.19 eV wide at half its height at 300 K. As it came, that energy is 36 meV, for a Huang–Rhys factor of 3.5, which is only for information. The two states' parabolas cross 4.0 eV up, which is the classical barrier to capture without light. Any error in HSE06's gap passes into these energies.", "These further numbers aren't settled. At a charge of −1 the search for a trapped hole found one that is bound by 1.34 eV, but only 20% of it lies on its leading atom. The distortion that traps the hole costs 0.18 eV, so that its light would peak at 1.41 eV.", "With the Fermi level at the valence-band top, the formation energy is 6.07 eV at a charge of +4 and 4.86 eV at +3. By these runs those charges are never stable, and in a larger cell the defect may not keep them.", "With the Fermi level less than 0.64 eV below the conduction-band bottom its energy is below zero, so it would form until it had pushed the Fermi level back.", "At a charge of +2, where it isn't stable, the last carriers may be the band's own, which only so small a cell holds near the defect. The depth of the level (−1/−2) is nearly all the valence-band top's move to HSE06's and the size correction, so it may in truth be shallow. Each charge's spin was chosen at a k-point that splits degenerate levels, and in PBEsol unless another came close there, so a higher one may be the true one. Only the nearest neighbours are listed, so longer bonds may be left out. HSE06 often makes so wide a gap too narrow, by a few tenths of an eV or, in the widest, by over 2 eV, so levels may lie further from one edge or both than is given, and one just inside the true gap may be missed. The edges' error also passes into the formation energies of charged states, and of those with a shallow or localised carrier."], "on_the_method": {"known_error": "This sort of defect wasn't checked systematically, but donors' levels deeper than 0.1 eV were 0.4 eV from measured ones on average, and anion vacancies' 0.6 eV; formation energies were 0.5 eV off for Schottky and Frenkel pairs, nearly all in halides, and a like calculation of neutral oxygen vacancies was 0.8 eV off."}}, "run_times": {"this_property": ["Our DFT code, r²SCAN single point (8 atoms, 4×4×4 k-mesh): 7 s on 4 vCPUs (Intel Xeon).", "Our DFT code, HSE06 single point with band energies (8 atoms, 4×4×4 k-mesh, bands at 1 k-point): 26 s on 16 vCPUs (Intel Xeon).", "Our DFT code, r²SCAN single point with band energies (8 atoms, 5×5×5 k-mesh, bands at 4 k-points): 6 s on 4 vCPUs (Intel Xeon).", "Our DFT code, r²SCAN DFPT Γ-point phonons, permittivity and Born charges with their ground state (8 atoms, 5×5×5 k-mesh, further k-points of its own for the field's response): 38 s on 16 vCPUs (Intel Xeon).", "pydefect, finite-size charge corrections, 37 runs: 2 to 4 s each on 4 vCPUs (AMD EPYC), summing to 97 s.", "Its runs, timed or not, include those on the perfect crystal, and any on an element, but not those behind its hull of competing phases."]}}